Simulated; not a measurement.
{"formula": "CdGa4P4S", "space_group": "R3m", "property": "surface energy and band edges", "of": {"face": "(1 0 -1 1)", "terminations": ["half a plane of P, with Ga at 0.16 Å and S at 0.69 Å beneath it as cut", "half a plane of P, with Cd at 0.51 Å beneath it as cut"]}, "method": {"name": "r²SCAN on a slab", "program": "dft"}, "notes": ["The cut leaves half of one plane on each side, and a face that ends in a whole plane can have very different values.", "The cut breaks 7.9 Ga–P (2.36 to 2.37 Å) and 3.2 Cd–S (2.54 Å) bonds per nm², for the two new faces together.", "The slab's two sides differ, so its energy and stress are their means, and any pair of numbers is in the order of the terminations.", "The slab is bare and stoichiometric. A learned potential (PET-OMat) chose its cut.", "The remaining notes are on the crystal's structure and ground state.", "The gap in r²SCAN is typically 20 to 30% too narrow, by our tests."], "caution": "Some of these results are doubtful; see the notes after them.", "structure": {"cell": {"a": 3.885, "c": 48.454}, "sites": [["Cd", "3a", 0, 0, 0], ["Ga", "3a", 0, 0, 0.1969], ["Ga", "3a", 0, 0, 0.4007], ["Ga", "3a", 0, 0, 0.5947], ["Ga", "3a", 0, 0, 0.7988], ["P", "3a", 0, 0, 0.0516], ["P", "3a", 0, 0, 0.2459], ["P", "3a", 0, 0, 0.4497], ["P", "3a", 0, 0, 0.8478], ["S", "3a", 0, 0, 0.6421]], "relaxed_in": "r²SCAN", "starting_structure": "a calculated one, made by putting other elements into a structure from the Materials Project or the Crystallography Open Database and relaxing it with the learned potential PET-OMat", "slab": {"atoms": 120, "thickness_A": 20.1, "surface_cell": {"a": 7.77, "b": 16.31, "gamma": 96.8}}}, "values": {"mean_surface_energy_J_per_m2": null, "ionisation_energy_eV": null, "electron_affinity_eV": null}, "ground_state": {"method": "r²SCAN", "program": "dft", "energy_above_hull_meV_per_atom": 21, "magnetic_order": "none"}, "notes_on_the_results": {"notes": ["As cut, the slab has an electric field inside, from a polar cut or from charge that passes between its sides, and it wasn't relaxed. Another termination of this face needn't have one. Such a field tilts a slab's levels, and makes its energy depend on its thickness. So its figures are unreliable, and none is given as a value."], "on_the_method": {"known_error": "None applies, since it gives no value."}}, "run_times": {"this_property": ["The learned potential PET-OMat, first guess at the structure, which DFT may not use (10 atoms): 8 s on 4 vCPUs (AMD EPYC).", "The learned potential PET-OMat, screening and relaxations of candidate slabs, 5 runs (at most 128 atoms): from 33 s (1 face) to 3.9 min (14 faces) on 16 vCPUs, summing to 8.2 min.", "r²SCAN relaxation in a fixed cell (60 atoms, 3 k-points, cell with vacuum, 4 steps): 63 s on 4 vCPUs (AMD EPYC 9R45).", "r²SCAN relaxation in a fixed cell, 5 runs (cell with vacuum): from 52 s (60 atoms, 5 k-points, 4 steps) to 2.3 min (120 atoms, 3 k-points, 7 steps) on 16 vCPUs (AMD EPYC), summing to 7.2 min.", "r²SCAN single point, 7 runs: from 10 s (10 atoms, 78 k-points) to 1.8 min (60 atoms, 6 k-points, cell with vacuum) on 4 vCPUs, summing to 4.7 min.", "r²SCAN single point, 25 runs: from 23 s (60 atoms, 4 k-points, cell with vacuum) to 11 min (120 atoms, 28 k-points, cell with vacuum) on 16 vCPUs (AMD EPYC), summing to 80 min.", "r²SCAN single point with band energies, 3 runs (6 k-points, cell with vacuum): from 2.9 min (90 atoms, bands at 15 k-points) to 7.2 min (120 atoms, bands at 17 k-points) on 16 vCPUs (AMD EPYC), summing to 13 min.", "r²SCAN single point with band energies (10 atoms, 49 k-points, bands at 1 k-point): 7 s on 4 vCPUs (AMD EPYC).", "HSE06 single point with band energies (10 atoms, 49 k-points, bands at 1 k-point): 28 s on 16 vCPUs (AMD EPYC).", "HSE06 single point, 3 runs (cell with vacuum): from 14 min (60 atoms, 2 k-points) to 44 min (80 atoms, 2 k-points) on 16 vCPUs (AMD EPYC), summing to 1.7 h.", "Together these used 56 vCPU-hours.", "These runs were for 9 cuts of its faces together."]}}